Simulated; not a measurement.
{"formula": "SrBi2O4", "space_group": "C2/m", "property": "point defect", "of": {"defect": "Cl on O's site", "site": ["O", "4i", 0.2056, 0, 0.8501]}, "method": {"name": "HSE06 supercell at one k-point, with the atoms relaxed from where r²SCAN+rVV10 left them after a search in PBEsol, and corrected for its size, with r²SCAN+rVV10's changes of energy in a larger supercell of 140 atoms", "program": "VASP 6.6.1, with our DFT code for the band gap and the permittivities, and pydefect 0.10.1 for the correction", "known_error": "Twenty donors' levels were 0.13 eV from measured ones on average, but the eight deeper than 0.1 eV were 0.3 off and the worst 1.2; those tests had no larger supercell and no relaxation in the hybrid."}, "notes": ["Only the nearest neighbours are listed, so longer bonds may be left out. An element's sites are numbered in the order in which the structure lists them.", "In such a compound of Bi, HSE06's gap may be too wide as well as too narrow, and the levels' depths err with it.", "The remaining notes are on the crystal's structure and ground state.", "Without spin–orbit coupling, a wide gap in r²SCAN+rVV10 of an oxide of Bi is typically within about 10% of the measured edge of absorption.", "With spin–orbit coupling a gap in r²SCAN+rVV10 is usually too narrow, so it needn't be nearer the real one than the gap without."], "structure": {"cell": {"a": 19.22, "b": 4.328, "c": 5.991, "beta": 93.55}, "sites": [["Sr", "4i", 0.2349, 0, 0.2605], ["Bi", "4i", 0.101, 0, 0.8121], ["Bi", "4i", 0.4248, 0, 0.7258], ["O", "4i", 0.0914, 0, 0.1713], ["O", "4i", 0.2056, 0, 0.8501], ["O", "4i", 0.3267, 0, 0.5764], ["O", "4i", 0.4057, 0, 0.0739]], "relaxed_in": "r²SCAN+rVV10", "starting_structure": "a calculated one from the Materials Project"}, "values": {"host_band_gap_eV": 3.78, "stable_charges": [1, -1], "further_charges_may_be_stable": true, "transition_levels": [{"charges": "+1/-1", "above_valence_band_eV": 3.09, "below_conduction_band_eV": 0.69}]}, "ground_state": {"method": "r²SCAN+rVV10", "program": "our DFT code", "energy_above_hull_meV_per_atom": 0, "magnetic_order": "none"}, "notes_on_the_results": {"notes": ["Charges from +1 to −1 were calculated, in a supercell of 56 atoms whose images lie 10.5 Å apart. There, at one mean-value k-point, away from Γ, VASP relaxed 39 defect structures with PBEsol, and then, with r²SCAN+rVV10, the best at each charge that the defect held. A relaxation stops, often at its first step in the second functional, once it is predicted to gain under 4 meV more in the first or 8 meV in the second, and that gain is counted. One that runs out of steps may have up to 50 meV left. The size correction (after Kumagai and Oba) uses a static permittivity of 9 to 26 by axis. Each of three sites of O had its own search through the charges. The numbers here are for the site O2, on which the defect costs least in r²SCAN+rVV10, to within 0.05 eV, at a charge of −1. Of the four sites that O has, only three were calculated.", "VASP then relaxed the perfect cell and three of the defect's structures in HSE06, on the same lattice but without dispersion forces. The perfect cell's atoms moved by up to 0.07 Å, which gained 0.13 eV, and the defect's structures were given the same moves beforehand. The valence-band top is the perfect cell's highest level, moved by r²SCAN's step from its k-point to the true top. The gap of 3.78 eV is HSE06's by our DFT code on r²SCAN's structure, plus the 0.05 eV by which relaxing widened it at the cell's k-point. These values leave out spin–orbit coupling, which narrows the ground state's gap by 0.17 eV.", "With r²SCAN+rVV10, VASP also relaxed the states that are stable or nearly so in a larger supercell, of 140 atoms whose images lie 14.5 Å apart, and corrected them likewise. That changed their energies by +0.04 eV at +1, −0.04 eV at 0 and −0.12 eV at −1. HSE06 wasn't run in that cell, and its energies at those charges are given the same changes.", "As the Fermi level rises through the gap, the defect's charge goes from +1 to −1. (+1/−1) lies 3.09 eV above the valence-band top and 0.69 eV below the conduction-band bottom. It takes more than one electron at once, but there the charge 0 lies 0.08 eV higher, so near that a negative U isn't shown.", "Counting from the valence-band top, the study from r²SCAN+rVV10's energies, in HSE06's gap of 3.73 eV on r²SCAN's structure, has (+1/−1) at 3.07 eV.", "At a charge of +1, it has 1 Bi at 2.60 Å, 4 Sr at 2.84 to 3.45 Å and 1 O at 2.94 Å, where O had 1 Bi at 2.00 Å, 3 Sr at 2.47 to 2.57 Å and 1 O at 2.93 Å, and lies 0.3 Å off the site, and one Bi atom has moved 0.7 Å away from the defect's site. At a charge of −1, it has 1 Bi at 2.62 Å, 4 Sr at 2.86 to 3.60 Å and 3 O at 2.99 to 3.04 Å, where O had 1 Bi at 2.00 Å, 4 Sr at 2.47 to 3.66 Å and 3 O at 2.93 to 3.10 Å, and lies 0.4 Å off the site, and one O atom has moved 1.0 Å off its site.", "The defect's own relaxation in HSE06 gained 0.03 eV at +1, 0.05 eV at 0 and 0.05 eV at −1.", "The following capture's numbers are only for information, and aren't settled, since one of its two states isn't counted as stable. At a charge of −1 the defect can capture a hole from the valence-band top, which frees 3.01 eV. The atoms then move, by 5.7 amu^½ Å in mass-weighted distance, and give 0.91 eV to phonons, so the emission peaks at 2.10 eV. Of that relaxation, 0.21 eV is the correction for the cell's size, mostly for the ions' polarisation beyond it. The motion and its forces are only those within the cell. By the forces that set off that motion, the phonons' mean energy is 31 meV, and so the Huang–Rhys factor is 30. That makes the band 0.39 eV wide at half its height in the cold, and 0.54 eV at 300 K. The two states' parabolas cross 1.2 eV up, which is the classical barrier to capture without light. Any error in HSE06's gap passes into these energies. This capture is at the level (0/−1), 3.01 eV above the valence-band top and 0.77 eV below the conduction-band bottom. That isn't among the levels above, since the state at a charge of 0 misses being stable by 0.08 eV where it comes nearest. In that state, with one unpaired electron and 55% of the atoms' spin on one Bi, it has 1 Bi at 2.64 Å, 4 Sr at 2.85 to 3.37 Å and 4 O at 2.94 to 3.19 Å, where O had 1 Bi at 2.00 Å, 3 Sr at 2.47 to 2.57 Å and 4 O at 2.93 to 3.10 Å, and lies 0.4 Å off the site, and one Bi atom has moved 0.9 Å away from the defect's site.", "At a charge of −1 the extra electrons spread widely from each of the search's usual starting structures that settled in PBEsol, whose conduction band lies too low. So four distorted starting structures were relaxed again at a k-point where that band lies 0.39 eV higher. The lowest structure that kept those electrons localised was relaxed in r²SCAN+rVV10 at the usual k-point, and kept them there too.", "The levels on the other sites are only for information, and are from r²SCAN+rVV10's energies in the first supercell, counted from HSE06's valence-band top. On O3 it costs 0.38 eV less in mid-gap, and has (+1/0) shallow, about 0.034 eV from the conduction-band bottom by a hydrogen-like model. On O1 it costs 0.35 eV more in mid-gap, and has (+1/−1) at 3.16 eV."]}, "run_times": {"this_property": ["Our DFT code, r²SCAN single point, 2 runs (14 atoms): 7 s (36 k-points) and 18 s (160 k-points) on 4 vCPUs (AMD EPYC).", "Our DFT code, r²SCAN single point with band energies (14 atoms, 36 k-points, bands at 94 k-points): 7 s on 16 vCPUs (AMD EPYC).", "Our DFT code, r²SCAN single point with band energies, 3 runs (14 atoms): from 8 s (100 k-points, bands at 4 k-points) to 13 s (36 k-points, bands at 32 k-points) on 4 vCPUs (AMD EPYC), summing to 32 s.", "Our DFT code, HSE06 single point with band energies (14 atoms, 25 k-points, bands at 9 k-points): 52 s on 16 vCPUs (AMD EPYC).", "Our DFT code, r²SCAN DFPT Γ-point phonons, permittivity and Born charges with their ground state (14 atoms, 36 k-points, further k-points of its own for the field's response): 56 s on 4 vCPUs (AMD EPYC 9R45).", "pydefect, finite-size charge corrections, 46 runs: 2 to 3 s each on 4 vCPUs, summing to 1.7 min.", "Its runs, timed or not, include those on the perfect crystal, and the semilocal search for the defect's structures."]}}